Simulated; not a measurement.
{"formula": "LiBiO2", "space_group": "P4/nmm", "property": "band gap", "method": {"name": "HSE06, without phonons or spin–orbit coupling, but for the values that name the coupling", "program": "dft", "known_error": "In our tests on 56 compounds of Tl, Pb or Bi, HSE06 without spin–orbit coupling missed the measured gap by 0.5 eV on average, and was usually too wide."}, "notes": ["HSE06's band edges were sought on its k-mesh, at points where the ground state's bands lie at or near their edges, and where its own levels pointed to a narrower gap. So a place that symmetry doesn't fix is usually taken from those bands, and is only rough.", "The change that spin–orbit coupling makes to the gap is from HSE06 made self-consistent with it.", "In our tests on 16 gaps under 4 eV, HSE06 with the coupling was 0.2 eV narrower than measured on average, and it can be 1 eV narrower in an ionic crystal.", "Coordinates of k are in the reciprocal axes of the conventional cell.", "The remaining notes are on the crystal's structure and ground state.", "A real form can lie above another if it is made at high pressure or temperature. DFT can also misrank two forms, as r²SCAN puts rutile above anatase, and hcp Co above bcc."], "structure": {"origin_choice": 2, "cell": {"a": 3.431, "c": 9.322}, "sites": [["Li", "2a", 0.75, 0.25, 0], ["Bi", "2c", 0.25, 0.25, 0.3125], ["O", "2c", 0.25, 0.25, 0.0955], ["O", "2c", 0.25, 0.25, 0.6861]], "relaxed_in": "r²SCAN+rVV10", "starting_structure": "a calculated one from the Materials Project"}, "values": {"band_gap_eV": 1.67, "gap_type": "direct", "valence_top_at": "near k = (0.48, 0, 0)", "conduction_bottom_at": "near k = (0.48, 0, 0)", "least_direct_gap_eV": 1.67, "band_gap_with_spin_orbit_eV": 1.39, "least_direct_gap_with_spin_orbit_eV": 1.39}, "ground_state": {"method": "r²SCAN+rVV10", "program": "dft", "energy_above_hull_meV_per_atom": 61, "band_gap_eV": 1.28, "band_gap_with_spin_orbit_eV": 0.99, "magnetic_order": "none"}, "notes_on_the_results": {"notes": ["The remaining notes are on the crystal's structure and ground state.", "The crystal lies 61 meV per atom above another structure of this formula, one from the Materials Project in space group C2/c."]}, "run_times": {"this_property": ["HSE06 single point with band energies (8 atoms, 128 k-points, bands at 3 k-points): 15 s on 16 vCPUs (AMD EPYC).", "HSE06 single point with band energies (8 atoms, 36 k-points, bands at 4 k-points): 7 s on 16 vCPUs (AMD EPYC).", "HSE06+SOC single point with band energies (8 atoms, 36 k-points, bands at 4 k-points): 29 s on 16 vCPUs (AMD EPYC).", "Together these used 14 vCPU-minutes."]}}